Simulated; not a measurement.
{"formula": "Ca4BiSbS", "space_group": "I4mm", "property": "electric field gradients and quadrupole couplings", "method": {"name": "r²SCAN+rVV10", "program": "dft", "known_error": "In our tests on 74 crystals, 83 quadrupole couplings of various elements lay typically 10% from the measured ones, and within 25% four times in five, though small ones can be far off."}, "notes": ["The gradients are for atoms at rest. Vzz is the tensor's principal value of largest size. A coupling is the size of eQVzz/h, for the isotope's tabulated quadrupole moment Q (Stone, IAEA, INDC(NDS)-0833, 2021, and for Bi arXiv:2503.19488). A site's number counts its element's sites in the structure's order. The gradients are calculated with harder PAW data than usual, which can change the gradients at elements other than Bi by about a tenth.", "Spin–orbit coupling is left out, which can move the gradients at and beside Bi and Sb. In our tests it moved some heavy elements' by next to nothing, and Bi's in Bi₂Se₃ by over half.", "The remaining notes are on the crystal's structure and ground state.", "Without spin–orbit coupling, the gap in r²SCAN+rVV10 of a compound of Pb, Bi or Po can be far wider than the real one, as it is in PbTe and Bi₂Te₃.", "With spin–orbit coupling a gap in r²SCAN+rVV10 is usually too narrow, so it needn't be nearer the real one than the gap without."], "values": {"sites": {"Ca1": {"Vzz_1e21_V_per_m2": -3.57, "asymmetry": 0.0, "isotope": "43Ca", "quadrupole_coupling_size_MHz": 3.52, "highest_NQR_line_MHz": 0.754}, "Ca2": {"Vzz_1e21_V_per_m2": -3.39, "asymmetry": 0.0, "isotope": "43Ca", "quadrupole_coupling_size_MHz": 3.35, "highest_NQR_line_MHz": 0.717}, "Ca3": {"Vzz_1e21_V_per_m2": -5.3, "asymmetry": 0.13, "isotope": "43Ca", "quadrupole_coupling_size_MHz": 5.23, "highest_NQR_line_MHz": 1.12}, "Bi": {"Vzz_1e21_V_per_m2": -25.8, "asymmetry": 0.0, "Vzz_axis": "along c (towards a neighbouring Ca)", "isotope": "209Bi", "quadrupole_coupling_size_MHz": 263, "highest_NQR_line_MHz": 43.9}, "Sb": {"Vzz_1e21_V_per_m2": -12.2, "asymmetry": 0.0, "isotope": "121Sb", "quadrupole_coupling_size_MHz": 160, "highest_NQR_line_MHz": 48.1}, "S": {"Vzz_1e21_V_per_m2": 4.28, "asymmetry": 0.0, "isotope": "33S", "quadrupole_coupling_size_MHz": 7.18, "highest_NQR_line_MHz": 3.59}}}, "structure": {"cell": {"a": 5.139, "c": 16.438}, "sites": [["Ca", "2a", 0, 0, 0], ["Ca", "2a", 0, 0, 0.3494], ["Ca", "4b", 0, 0.5, 0.1721], ["Bi", "2a", 0, 0, 0.8096], ["Sb", "2a", 0, 0, 0.539], ["S", "2a", 0, 0, 0.1741]], "relaxed_in": "r²SCAN+rVV10", "starting_structure": "a calculated one from the Open Quantum Materials Database"}, "ground_state": {"method": "r²SCAN+rVV10", "program": "dft", "energy_above_hull_meV_per_atom": 81, "magnetic_order": "none"}, "notes_on_the_results": {"notes": ["By Löwdin's projections, Bi's p orbital along the axis of Vzz holds 1.46 electrons, and the two across it 1.42 each on average. These counts move charge from anions to cations, so they compare only between sites with like neighbours, and to about 0.03 electron. In our tests an imbalance of under 0.2 electron followed the gradient poorly."]}, "run_times": {"this_property": ["r²SCAN+rVV10 single point with electric field gradients (7 atoms, 200 k-points, 800 eV cutoff): 52 s on 4 vCPUs (AMD EPYC).", "r²SCAN+rVV10 single point (7 atoms, 200 k-points): 25 s on 4 vCPUs (AMD EPYC).", "Together these used 5.1 vCPU-minutes."]}}